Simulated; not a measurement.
{"formula": "MnNi5Ge", "space_group": "P4/mmm", "property": "Bader charges", "method": {"name": "r²SCAN, with Bader's analysis of the density", "program": "our DFT code", "known_error": "In our tests on over 100 crystals, our DFT code's and VASP's mean charges of an element differed by 0.01 e in the median, and by about 0.3 e at most, in perchlorates, where our DFT code's match a calculation with all the electrons."}, "notes": ["A Bader charge is not an oxidation state: in a salt it's usually smaller, and in an alloy it also counts how the atoms share the space.", "Our own script averages the atoms' charges, and gives any maximum of the density on a bond between two like atoms of a non-metal or metalloid to those atoms.", "Electrons between the atoms, as in an electride, count as an atom's unless the density has a maximum there.", "The remaining notes are on the crystal's structure and ground state.", "r²SCAN can give a metal moments that are too large, or that the real one lacks, and can choose the wrong order."], "structure": {"cell": {"a": 3.576, "c": 6.576}, "sites": [["Mn", "1a", 0, 0, 0], ["Ni", "1c", 0.5, 0.5, 0], ["Ni", "4i", 0, 0.5, 0.2685], ["Ge", "1d", 0.5, 0.5, 0.5]], "relaxed_in": "r²SCAN", "starting_structure": "a calculated one from the Alexandria database"}, "values": {"mean_charges_e": {"Mn": 0.7, "Ni": -0.16, "Ge": 0.11}, "mean_basin_volumes_Å3": {"Mn": 10.2, "Ni": 12.0, "Ge": 13.9}}, "ground_state": {"method": "r²SCAN", "program": "our DFT code", "energy_above_hull_meV_per_atom": 115, "magnetic_order": "ferromagnetic"}, "run_times": {"this_property": ["Our DFT code, r²SCAN single point with Bader charges (7 atoms, 1,024 k-points, spin-polarised): 2.5 min on 4 vCPUs (Intel Xeon)."]}}